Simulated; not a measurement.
{"formula": "Ag2CO3", "space_group": "P2_1/m", "property": "point defect", "of": {"defect": "interstitial H"}, "method": {"name": "HSE06 supercell at one k-point, with the atoms held where r²SCAN left them after a search in PBEsol, and corrected for its size", "program": "VASP 6.6.1, with our DFT code for the band gap and the permittivities, and pydefect 0.10.1 for the correction"}, "notes": ["Only its likeliest places were calculated, so a lower one may have been missed. Only the nearest neighbours are listed, so longer bonds may be left out.", "The remaining notes are on the crystal's structure and ground state.", "r²SCAN puts Cu's and Ag's filled d levels too high, so such a compound's gap is typically 0.8 to 1.5 eV too narrow, and can close."], "caution": "Some of these results are doubtful; see the notes after them.", "structure": {"cell": {"a": 3.182, "b": 9.643, "c": 4.901, "beta": 93.57}, "sites": [["Ag", "4f", 0.2359, 0.0716, 0.2007], ["C", "2e", 0.7958, 0.25, 0.715], ["O", "2e", 0.9721, 0.25, 0.9607], ["O", "4f", 0.2915, 0.6348, 0.4066]], "relaxed_in": "r²SCAN", "starting_structure": "a measured one from the Crystallography Open Database"}, "values": {"host_band_gap_eV": 1.88, "stable_charges": null, "transition_levels": [{"charges": "+1/-1", "above_valence_band_eV": null, "below_conduction_band_eV": null}]}, "ground_state": {"method": "r²SCAN", "program": "our DFT code", "energy_above_hull_meV_per_atom": 0, "magnetic_order": "none"}, "notes_on_the_results": {"notes": ["Charges from +1 to −1 were calculated, in a supercell of 72 atoms whose images lie 9.8 Å apart. There, at one mean-value k-point, away from Γ, VASP relaxed twelve defect structures with PBEsol, and then, with r²SCAN, the best at each charge that the defect held. A relaxation stops, often at its first step in the second functional, once it is predicted to gain under 4 meV more in the first or 8 meV in the second, and that gain is counted. One that runs out of steps may have up to 50 meV left. The size correction (after Kumagai and Oba) uses a static permittivity taken as 8.9 to 16.7 by axis. In our DFT code's perturbation theory with r²SCAN a polar vibration is too near zero in frequency to fix the permittivity, and that vibration is taken as real and very soft.", "VASP then ran HSE06 on two of the defect's structures and on the perfect cell, with the atoms held. Those are the states that were stable in r²SCAN or might become so, and the hybrid hasn't tested any other charge. The valence-band top is the perfect cell's highest level, moved by r²SCAN's step from its k-point to the true top, and the gap of 1.9 eV is HSE06's by our DFT code.", "As the Fermi level rises through the gap, the defect's charge seems to go from +1 to −1. (+1/−1) isn't settled: at a charge of 0, the search for a trapped electron found only one that has at most a quarter of its orbital on any one atom, and whose depth this method can't give. Whatever that state's energy, the charges +1 and −1 cross 1.70 eV above the valence-band top and 0.18 eV below the conduction-band bottom, so the donor level is at least that deep. The charge of −1 may not be stable at all, since the state at a charge of 0 may lie lower.", "Counting from the valence-band top, the study from r²SCAN's energies, in the same gap, has (+1/−1) unsettled at 1.55 eV.", "At a charge of +1, it has 1 O at 1.07 Å. At a charge of −1, it has 1 O at 1.04 Å."], "on_the_method": {"known_error": "This sort of defect wasn't checked systematically, but donors' levels deeper than 0.1 eV were 0.3 eV from measured ones on average, and anion vacancies' 0.5 eV."}}, "run_times": {"this_property": ["Our DFT code, r²SCAN single point (12 atoms, 56 k-points): 8 s on 4 vCPUs (Intel Xeon 6975P-C).", "Our DFT code, HSE06 single point with band energies (12 atoms, 108 k-points, bands at 5 k-points): 65 s on 16 vCPUs (AMD EPYC).", "Our DFT code, r²SCAN single point with band energies (12 atoms, 135 k-points, bands at 4 k-points): 7 s on 4 vCPUs (Intel Xeon).", "Our DFT code, r²SCAN DFPT Γ-point phonons, permittivity and Born charges with their ground state (12 atoms, 96 k-points, further k-points of its own for the field's response): 5.8 min on 4 vCPUs (Intel Xeon Platinum 8375C).", "Our DFT code, r²SCAN DFPT Γ-point phonons with their ground state (12 atoms, 432 k-points): 5 s on one H100 GPU.", "pydefect, finite-size charge corrections, 21 runs: 2 to 3 s each on 4 vCPUs (AMD EPYC), summing to 48 s.", "Its runs, timed or not, include those on the perfect crystal, and the semilocal search for the defect's structures."]}}